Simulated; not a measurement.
{"formula": "Hf8Si", "space_group": "I4/mmm", "property": "relaxed structure and formation energy", "method": {"name": "r²SCAN", "program": "dft", "known_error": "On alloys and other crystals with few anions or none in our tests, it missed measured formation enthalpies by 0.05 eV per atom and volumes by 1.5% on average. Its competing phases and elements may have used one too. Put on one zero, their energies agreed within 0.13 meV per atom in nine of ten, but about one magnetic run in fifty ended in another state."}, "notes": ["A learned potential took the relaxation's first steps, and DFT finished it. No distortion of lower symmetry was looked for, except any that an order of spins or orbitals brings, so the crystal may be unstable against one.", "The values with spin–orbit coupling rest on a further run, with no atom moved. All the others leave it out.", "The hull is built from a list of measured and predicted phases of these elements, in the same method. Most of those were relaxed by a learned potential and then loosely by DFT, which in a few left the potential's cell as it was.", "In our tests the cohesive energies of 22 transition metals missed by 0.4 eV per atom on average, and a compound carries its elements' errors in proportion.", "The states at the Fermi level are averaged over about 0.1 eV.", "A label such as Hf1 counts that element's sites, in the structure's order.", "The formation energy is relative to hcp Hf and diamond Si.", "Our list of phases has no other structure of this formula, so none was compared."], "structure": {"cell": {"a": 9.376, "c": 4.28}, "sites": [["Hf", "8h", 0.3381, 0.3381, 0], ["Hf", "8i", 0.3285, 0, 0], ["Si", "2a", 0, 0, 0]], "relaxed_in": "r²SCAN", "before_relaxation": {"source": "a guess, made by putting other elements into a known structure and scaling its cell", "space_group": "I4/mmm", "cell": {"a": 9.451, "c": 4.206}, "sites": [["Hf", "8h", 0.329, 0.329, 0], ["Hf", "8i", 0.3374, 0, 0], ["Si", "2a", 0, 0, 0]]}}, "values": {"formation_energy_eV_per_atom": -0.089, "energy_above_hull_meV_per_atom": 174, "cohesive_energy_eV_per_atom": 6.26, "band_gap_eV": 0.0, "states_at_fermi_level_per_eV_per_atom": 0.92, "unenhanced_sommerfeld_coefficient_mJ_per_K2_per_mol_of_atoms": 2.18, "density_g_per_cm3": 12.85, "volume_Å3_per_atom": 20.91, "magnetic_order": "none", "formation_energy_with_spin_orbit_eV_per_atom": -0.089, "band_gap_with_spin_orbit_eV": 0.0, "states_at_fermi_level_with_spin_orbit_per_eV_per_atom": 0.96, "dimensions_of_bonding": 3, "is_polar": false, "nearest_neighbours_Å": {"Hf–Si": 3.03, "Hf–Hf": 3.04}, "neighbours": {"Hf1": "2 Si at 3.03 Å and 10 Hf (2 at 3.04, 4 at 3.05 and 4 at 3.17 Å) [cuboctahedron]", "Hf2": "11 Hf at 3.05 to 3.22 Å and 1 Si at 3.08 Å [cuboctahedron]", "Si": "12 Hf (8 at 3.03 and 4 at 3.08 Å) [cuboctahedron]"}, "lowest_mixture_of_other_formulas": [{"formula": "Hf", "share_of_atoms": 0.667}, {"formula": "Hf2Si", "space_group": "I4/mcm", "share_of_atoms": 0.333, "formation_energy_eV_per_atom": -0.789, "structure_is_from": "the Materials Project"}], "energy_above_that_mixture_meV_per_atom": 174}, "notes_on_the_results": {"notes": ["No lower state came from starting with parallel or opposed spins."]}, "run_times": {"relaxation_and_ground_state": ["The learned potential PET-MAD, first guess at the structure, which DFT may not use (9 atoms): 12 s on 4 vCPUs (AMD EPYC).", "r²SCAN single point, 11 runs: from 11 s (9 atoms, 160 k-points, light settings) to 62 s (9 atoms, 160 k-points, spin-polarised, light settings) on 4 vCPUs (AMD EPYC), summing to 5.9 min.", "r²SCAN relaxation (9 atoms, 192 k-points, 6 steps): 32 s on 4 vCPUs (AMD EPYC).", "r²SCAN single point with band energies (9 atoms, 320 k-points, bands at 129 k-points): 13 s on 16 vCPUs (AMD EPYC).", "r²SCAN single point with density of states (9 atoms, 162 k-points, 1,296-point k-mesh for the density of states): 45 s on 4 vCPUs (AMD EPYC).", "r²SCAN+SOC single point with density of states (9 atoms, 162 k-points, 1,296-point k-mesh for the density of states): 52 s on 16 vCPUs (AMD EPYC).", "Together these used 47 vCPU-minutes."]}}